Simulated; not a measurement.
{"formula": "Rb2Cu(H2P2O7)2·2H2O", "space_group": "P-1", "property": "surface energy and band edges", "of": {"face": "(0 1 0)", "termination": "half a plane of O, with H at 0.36 Å beneath it as cut"}, "method": {"name": "r²SCAN on a slab, with HSE06 for the band edges that are marked so", "program": "dft", "known_error": "Magnets with a gap are untested, and on ten faces of other crystals ionisation energies were on average 0.8 eV too low in r²SCAN and 0.4 eV off in HSE06, and up to 1.7 and 1.1 too low."}, "notes": ["The slab was started in the crystal's magnetic order, and no other was tried at the face.", "The moments are sizes, for each element's outermost atoms, however deep those lie. Each is within a sphere whose radius is about 0.4 of its atom's shortest bond, so a change in that bond at the face changes the value by that alone.", "The cut leaves half of one plane on each side, and a face that ends in a whole plane can have very different values.", "The slab's atoms weren't shaken in DFT, so any distortion that orders the orbitals at the face may have been missed. In our tests with a U on six faces whose ions have a choice of orbitals, shaking lowered two surface energies, by 12 and 23%.", "The slab is bare and stoichiometric. A learned potential (PET-OMat) chose its cut and starting positions, from which r²SCAN relaxed it, with its middle held. A reconstruction may have been missed.", "The remaining notes are on the crystal's structure and ground state.", "r²SCAN can choose the wrong magnetic order, or give one to a crystal that really has none."], "caution": "Some of these results are doubtful; see the notes after them.", "structure": {"cell": {"a": 6.887, "b": 7.458, "c": 7.827, "alpha": 83.72, "beta": 71.87, "gamma": 84.32}, "sites": [["Rb", "2i", 0.3906, 0.7738, 0.2205], ["Cu", "1a", 0, 0, 0], ["H", "2i", 0.1154, 0.3164, 0.7636], ["H", "2i", 0.132, 0.1864, 0.6157], ["H", "2i", 0.2477, 0.4557, 0.0287], ["H", "2i", 0.4457, 0.2298, 0.3952], ["P", "2i", 0.1734, 0.2302, 0.2334], ["P", "2i", 0.2472, 0.6885, 0.7577], ["O", "2i", 0.0552, 0.2133, 0.7385], ["O", "2i", 0.0659, 0.7284, 0.6657], ["O", "2i", 0.1969, 0.1136, 0.0815], ["O", "2i", 0.2312, 0.8286, 0.887], ["O", "2i", 0.2391, 0.4956, 0.8388], ["O", "2i", 0.2648, 0.4162, 0.1536], ["O", "2i", 0.264, 0.1497, 0.3781], ["O", "2i", 0.435, 0.7122, 0.5854]], "relaxed_in": "r²SCAN", "starting_structure": "a calculated one from the Materials Project", "slab": {"atoms": 93, "thickness_A": 22.2, "surface_cell": {"a": 6.89, "b": 7.83, "gamma": 108.1}}}, "values": {"surface_energy_J_per_m2": 0.29, "ionisation_energy_eV": 6.62, "electron_affinity_eV": 5.15, "ionisation_energy_hse06_eV": 8.45, "electron_affinity_hse06_eV": 3.88, "gap_at_face_eV": 1.47, "tensile_surface_stress_averaged_over_directions_N_per_m": 0.4, "outer_atoms_move_out_from_slab_middle_A": {"O": -0.28}, "moment_within_spheres_of_topmost_atoms_μB": {"Cu": 0.74}, "their_moment_within_spheres_in_the_crystal_μB": {"Cu": 0.76}}, "ground_state": {"method": "r²SCAN", "program": "dft", "energy_above_hull_meV_per_atom": 5, "magnetic_order": "ferromagnetic", "kind_of_order_is_decided_in_this_method": false}, "notes_on_the_results": {"notes": ["Relaxing moves O atoms by up to 1.2 Å, so the values are of a face that has rearranged, and may no longer end as it was cut.", "The cut breaks 7.8 Rb–O (3.03 to 3.04 Å) bonds per nm², besides 3.9 H–O (1.50 Å) contacts and 3.9 H···O (1.89 Å) hydrogen bonds, for the two new faces together.", "The remaining notes are on the crystal's structure and ground state.", "The magnetic order is undecided, since the lowest states are too close to rank with confidence.", "Without a U, the gap in r²SCAN of a compound with moments on an open d shell can be several times too narrow."]}, "run_times": {"this_property": ["The learned potential PET-OMat, first guess at the structure, which DFT may not use (31 atoms): 13 s on 4 vCPUs (Intel Xeon).", "The learned potential PET-OMat, screening and relaxations of candidate slabs, 4 runs: from 2.9 min (at most 96 atoms, 1 face) to 14 min (at most 96 atoms, 13 faces) on 16 vCPUs (Intel Xeon), summing to 27 min.", "r²SCAN relaxation in a fixed cell, 6 runs (9 k-points, spin-polarised, cell with vacuum): from 80 s (93 atoms, 11 steps) to 4.6 min (93 atoms, 9 steps) on 16 vCPUs, summing to 15 min.", "r²SCAN single point, 12 runs (spin-polarised): from 13 s (31 atoms, 36 k-points) to 61 s (93 atoms, 9 k-points, cell with vacuum) on 16 vCPUs (Intel Xeon), summing to 7.1 min.", "r²SCAN single point with band energies, 4 runs (spin-polarised): from 9 s (31 atoms, 3×3×3 k-mesh, bands at 1 k-point) to 1.8 min (93 atoms, 9 k-points, bands at 20 k-points, cell with vacuum) on 16 vCPUs, summing to 4.5 min.", "HSE06 single point with band energies (31 atoms, 3×3×3 k-mesh, bands at 3 k-points, spin-polarised): 61 s on 16 vCPUs (Intel Xeon).", "HSE06 single point, 3 runs (62 atoms, 4 k-points, spin-polarised, cell with vacuum): 2.0 to 2.6 min each on 16 vCPUs (Intel Xeon), summing to 7.0 min.", "Together these used 16 vCPU-hours.", "These runs were for 3 cuts of its faces together."]}}